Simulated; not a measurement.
{"formula": "C17H14O6", "space_group": "P-1", "property": "refractive index and optical absorption", "method": {"name": "r²SCAN+rVV10 by independent particles, moved to HSE06's gap, without excitons, local fields, phonons or spin–orbit coupling", "program": "dft", "known_error": "In our tests on three crystals of molecules or rare-gas atoms the refractive index was 6 to 9% too high, partly because their relaxed cells are denser than the measured ones."}, "notes": ["Local fields, which are strong in a molecule or a molecular ion, would lower the index most along its bonds, and can halve the birefringence, though they hardly changed a carbonate's.", "The onsets rest on HSE06's gap, which is too narrow in such crystals, and leave out excitons, which lower a real edge and so take back much of that error, or reverse it. In our two tests, that gap lay 0.3 and 0.4 eV above the measured edge of absorption.", "Coordinates of k are in the reciprocal axes of the conventional cell.", "The remaining notes are on the crystal's structure and ground state.", "In a crystal of molecules, the gap in r²SCAN+rVV10 was typically 35 to 45% narrower than by G₀W₀ in our tests."], "caution": "Some of these results are doubtful; see the notes after them.", "structure": {"cell": {"a": 6.746, "b": 6.998, "c": 14.567, "alpha": 82.31, "beta": 88.89, "gamma": 77.04}, "sites": [["C", "2i", 0.0198, 0.2871, 0.2001], ["C", "2i", 0.0382, 0.7783, 0.1236], ["C", "2i", 0.0363, 0.7289, 0.9579], ["C", "2i", 0.0697, 0.2215, 0.9575], ["C", "2i", 0.0614, 0.1703, 0.7962], ["C", "2i", 0.0904, 0.3048, 0.3575], ["C", "2i", 0.1168, 0.6167, 0.6276], ["C", "2i", 0.1608, 0.2553, 0.2714], ["C", "2i", 0.1879, 0.6384, 0.7878], ["C", "2i", 0.2408, 0.6606, 0.95], ["C", "2i", 0.2566, 0.5875, 0.7], ["C", "2i", 0.2833, 0.7035, 0.4885], ["C", "2i", 0.2739, 0.1165, 0.7964], ["C", "2i", 0.2831, 0.1725, 0.9555], ["C", "2i", 0.2848, 0.0785, 0.637], ["C", "2i", 0.3283, 0.6128, 0.864], ["C", "2i", 0.3836, 0.1202, 0.8762], ["H", "2i", -0.0269, 0.1709, 0.7349], ["H", "2i", 0.1687, 0.3552, 0.4757], ["H", "2i", 0.2027, 0.7359, 0.125], ["H", "2i", 0.1826, 0.8505, 0.4738], ["H", "2i", 0.1777, -0.0186, 0.6401], ["H", "2i", 0.2045, 0.2319, 0.6172], ["H", "2i", 0.3206, 0.1966, 0.2606], ["H", "2i", 0.3305, 0.643, 0.4245], ["H", "2i", 0.3383, 0.6325, 0.0107], ["H", "2i", 0.3695, 0.18, 0.0162], ["H", "2i", 0.4169, 0.7115, 0.5276], ["H", "2i", 0.4028, 0.0351, 0.5871], ["H", "2i", 0.4517, 0.9173, 0.1263], ["H", "2i", 0.4801, 0.4866, 0.2505], ["O", "2i", 0.0919, 0.2429, 0.1157], ["O", "2i", 0.1754, 0.5689, 0.5407], ["O", "2i", 0.2254, 0.2736, 0.428], ["O", "2i", 0.3868, 0.0591, 0.7233], ["O", "2i", 0.454, 0.5147, 0.6871], ["O", "2i", 0.4828, 0.4509, 0.1463]], "relaxed_in": "r²SCAN+rVV10", "starting_structure": "a measured one from the Crystallography Open Database"}, "values": {"refractive_index_at_long_wavelengths": 1.89, "electronic_permittivity": 3.57, "refractive_index_at_589_nm": 2.0, "refractive_index_at_589_nm_by_polarisation": {"at 16° from b": 1.53, "at 33° from a": 2.04, "at 32° from c": 2.35}, "birefringence_at_long_wavelengths": 0.626, "birefringence_at_589_nm": 0.812, "abbe_number": 8.6, "onset_of_direct_absorption_at_1_per_μm_eV": 3.44, "onset_above_band_gap_eV": 0.38, "onset_of_direct_absorption_at_10_per_μm_eV": 3.47, "direct_absorption_at_589_nm_per_μm": 0, "efficiency_of_an_ideal_solar_cell_0.5_μm_thick_by_direct_absorption_percent": 1.6}, "ground_state": {"method": "r²SCAN+rVV10", "program": "dft", "energy_above_hull_meV_per_atom": 246, "magnetic_order": "none"}, "notes_on_the_results": {"notes": ["Every transition is moved up by 0.63 eV, which makes the least direct gap 3.06 eV, as in HSE06. That is also its band gap, to within 0.02 eV.", "The transition across r²SCAN+rVV10's least direct gap, at the zone-boundary point k = (0.5, 0.5, 0), is forbidden or nearly so: its Kane energy 2|p|²/m is under 0.01 eV. The first transition at that point whose mean Kane energy is 1 eV or more lies 0.46 eV higher.", "Direct absorption that is under 1 per μm, but can still matter in a thick piece, begins at the least direct gap of 3.06 eV.", "Some polarisation reaches 1 per μm at 3.12 eV, but from 3.25 to 3.43 eV none does, and only at 3.50 eV do they all. The first polarisation lies at 25° from b and the last at 17° from b, 24° apart. In between, the strongest absorption falls back to 0.00 per μm, at 3.38 eV.", "Up to 10 eV, the mean ε₂, smoothed by 0.1 eV, has 6 peaks, of which the lowest in energy and the most prominent are 8.8 at 3.6 eV, 2.1 at 4.1 eV, 3.5 at 4.7 eV and 3.5 at 5.2 eV.", "Sunlight (AM1.5G) offers 1.6 mA/cm² above the band gap of 3.05 eV, of which a film 500 nm thick on a mirror, with no reflection at its front, absorbs 0.7. With only the radiative loss of a perfect absorber with that gap, a film's efficiency would be 1.6%.", "A weaker band lies below the main absorption, and the onset at 1 per μm may be either's.", "The remaining notes are on the crystal's structure and ground state.", "Its volume ends 6% smaller than in the measured structure from which it began. The calculation leaves out thermal and zero-point expansion."]}, "run_times": {"this_property": ["HSE06 single point with band energies (74 atoms, 18 k-points, bands at 6 k-points): 68 s on 32 vCPUs (Intel Xeon).", "r²SCAN+rVV10 single point with independent-particle optics (74 atoms, 32 k-points, 16-point k-mesh for the optics, 286 bands, k·p interpolation between the k-points): 2.3 min on 16 vCPUs (Intel Xeon).", "r²SCAN+rVV10 single point with independent-particle optics (74 atoms, 32 k-points, 1 k-point for the optics, 94 empty bands): 52 s on 16 vCPUs (Intel Xeon).", "Together these used 87 vCPU-minutes."]}}